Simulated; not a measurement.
{"formula": "La2Rh4AlGe3", "space_group": "P-4m2", "property": "electric field gradients and quadrupole couplings", "method": {"name": "r²SCAN", "program": "dft", "known_error": "In our tests on 74 crystals, 83 quadrupole couplings of various elements lay typically 10% from the measured ones, and within 25% four times in five, though small ones can be far off."}, "notes": ["The gradients are for atoms at rest. Vzz is the tensor's principal value of largest size. A coupling is the size of eQVzz/h, for the isotope's tabulated quadrupole moment Q (Stone, IAEA, INDC(NDS)-0833, 2021). A site's number counts its element's sites in the structure's order."], "caution": "Some of these results are doubtful; see the notes after them.", "structure": {"cell": {"a": 4.244, "c": 10.314}, "sites": [["La", "2g", 0, 0.5, 0.2517], ["Rh", "1a", 0, 0, 0], ["Rh", "1b", 0.5, 0.5, 0], ["Rh", "2g", 0, 0.5, 0.631], ["Al", "1c", 0.5, 0.5, 0.5], ["Ge", "1d", 0, 0, 0.5], ["Ge", "2g", 0, 0.5, 0.8733]], "relaxed_in": "r²SCAN", "starting_structure": "a calculated one from the Alexandria database"}, "values": {"sites": {"La": {"Vzz_1e21_V_per_m2": 3.79, "asymmetry": 0.0, "isotope": "139La", "quadrupole_coupling_size_MHz": 18.9, "highest_NQR_line_MHz": 4.04}, "Rh1": {"Vzz_1e21_V_per_m2": 1.06, "asymmetry": 0.0}, "Rh2": {"Vzz_1e21_V_per_m2": 1.33, "asymmetry": 0.0}, "Rh3": {"Vzz_1e21_V_per_m2": 6.19, "asymmetry": 0.11}, "Al": {"Vzz_1e21_V_per_m2": -0.98, "asymmetry": 0.0, "Vzz_axis": "along c", "isotope": "27Al", "quadrupole_coupling_size_MHz": 3.47, "highest_NQR_line_MHz": 1.04}, "Ge1": {"Vzz_1e21_V_per_m2": -4.56, "asymmetry": 0.0, "isotope": "73Ge", "quadrupole_coupling_size_MHz": 21.6, "highest_NQR_line_MHz": 3.6}, "Ge2": {"Vzz_1e21_V_per_m2": -4.21, "asymmetry": 0.18, "isotope": "73Ge", "quadrupole_coupling_size_MHz": 19.9, "highest_NQR_line_MHz": 3.32}}}, "ground_state": {"method": "r²SCAN", "program": "dft", "energy_above_hull_meV_per_atom": 60, "magnetic_order": "none"}, "notes_on_the_results": {"notes": ["By Löwdin's projections, Al's p orbital along the axis of Vzz holds 0.73 electrons, and the two across it 0.65 each on average. These counts move charge from anions to cations, so they compare only between sites with like neighbours, and to about 0.03 electron. In our tests an imbalance of under 0.2 electron followed the gradient poorly.", "At La, Rh1, Rh2, Rh3, Ge1 and Ge2, a coarser mesh of k-points may change the gradient by up to a quarter, or by 0.04 × 10²¹ V/m² where it is small."]}, "run_times": {"this_property": ["r²SCAN single point with electric field gradients (10 atoms, 2,250 k-points): 33 s on 16 vCPUs (AMD EPYC).", "r²SCAN single point with electric field gradients (10 atoms, 968 k-points): 52 s on 4 vCPUs (AMD EPYC).", "r²SCAN single point (10 atoms, 486 k-points): 46 s on 4 vCPUs (AMD EPYC).", "Together these used 15 vCPU-minutes."]}}